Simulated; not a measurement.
{"step": "Al(hfac)(CH3)2* → Al(CH3)2* + hfac*", "abbreviations": {"hfac": "hexafluoroacetylacetonate, C5HO2F6"}, "face": "Rh(111)", "about": "Part of a network of reactions for the thermal atomic layer deposition of Rh on itself. The slab was cut from the crystal at rev-vdW-DF2's lattice (a = 3.811 Å), and is 6.6 Å thick, with its lowest 50% of atoms held. In rev-vdW-DF2's tests of this slab with Cl, CO and an adatom, a finer k-mesh than the energies' moved an energy of adsorption by up to 0.01 eV (0.6%), a wider cell (where the site was the same) by 0.04 eV (2.1%), and more held layers by 0.06 eV (3.0%), where the percentages are of those energies' mean size. The clean slab has no moment in rev-vdW-DF2, but r²SCAN+rVV10 has a magnetic state that is 3 meV an atom lower, which isn't used.", "method": "Plane-wave PAW DFT in our DFT code. rev-vdW-DF2 made the structures and vibrations, from starts that learned potentials proposed, and r²SCAN+rVV10, optB88-vdW and RPBE are single points on those structures. optB88-vdW is close kin to rev-vdW-DF2, so their agreement shows little, and RPBE has no dispersion, so it binds large fragments too weakly. A star marks what is adsorbed. Each fragment is alone in its cell on a clean face, where a film that grows is crowded and rough. Energies are electronic, with no zero-point energy unless they say so. The slab is Rh100, with its lowest 50 atoms held, in a cell of 1.57 nm² by 25 Å, with a dipole correction. Its k-mesh is 2×2 shifted for structures and 3×3 for energies, which are extrapolated from a Gaussian smearing of 0.2 eV. Each energy had a search for lower electronic states. rev-vdW-DF2's also tested for a magnet, and the other methods have spin only where it found one. Wavenumbers are with the slab held still, so by the reduced mass the stretch of a bond to one of its atoms is too low, by up to about half where that atom is much the lighter. Reactants and products are each at their lowest found, and apart, from runs that aren't among those timed here. Free molecules and solids were relaxed in rev-vdW-DF2 too, in cells and meshes of their own, and each method has one cutoff for them and the slab. Atoms count as bonded within 1.22 times the sum of their covalent radii plus 0.1 Å, and hollows of different stacking aren't told apart.", "search": "The learned potential PET-MAD began 32 scans, and refined the lowest, which it also tried at 24 other places. Another learned potential climbed from 32 copies of the lowest tops. A second search began from a low pose of Al(hfac)(CH3)2* that DFT had relaxed. DFT tried 1 of the lowest paths, and a lower one may exist. Moves between sites and conformers are taken to be faster than the step. One calculator jumped between all these structures, which is the likely cause of any warning on its trajectory's energy.", "known_errors": ["Against 15 barriers of small molecules on Ru, Rh, Ir and NiAl, derived from measurements (three are those of functionals that match molecular beams, one of them RPBE), the mean absolute error was 0.41 eV (46% of the mean size) in rev-vdW-DF2, 0.50 (55%) in r²SCAN+rVV10, 0.35 (39%) in optB88-vdW and 0.16 (18%) in RPBE. On average rev-vdW-DF2 put the 7 from the gas 0.56 eV (77%) too low, the 5 splittings on the surface 0.29 eV (31%) too low and the 3 recombinations 0.28 eV (22%) too high. In rev-vdW-DF2, 29 differences between them of over 0.2 eV (0.87 on average) were 58% off, and 86% had the right sign. So rev-vdW-DF2 missed our pass mark (0.2 eV and 25%, with differences under 50% off and 85% right in sign). RPBE met it. Trends between faces are barely tested. No measured case had a halogen, a precursor or a large ligand, or was on Mo or a silicide.", "In all 26 whole reactions that were checked against tabulated enthalpies (of metal halides, carbonyls and RuO₄), all four methods put the way from the gaseous precursor to the film too far uphill, by a mean 1.6 to 1.9 eV a molecule (47% to 57% of the mean size). Their spread doesn't show this error, and how it's shared among the steps is unknown.", "A random 162 steps were searched again on PET-MAD alone, about three times as hard and from another seed. In rev-vdW-DF2 its top was over 0.1 eV lower (about 14% of a typical barrier) in 24, and that much higher in 11. Only 10 of the lower ones were converged saddles that lead to the products, and those were at most 0.5 eV lower.", "As a test of the program alone, VASP made r²SCAN+rVV10 single points on the same structures for 1099 steps of smaller fragments without spin. Its barriers differed from our DFT code's by a mean 0.004 eV (0.6% of their mean size), and by at most 0.03."], "outcome": "The top is a saddle that was converged on DFT's forces, with a negative curvature along its mode. DFT relaxations from its two sides gave the structures before and after it. Those could stop at 0.05 eV/Å, so either may be a shelf and no true minimum. It's the highest point of a path of several stages, not all of which DFT followed.", "top_above_the_reactants_eV": {"rev-vdW-DF2": 1.05, "r²SCAN+rVV10": 1.17, "optB88-vdW": 1.04, "RPBE": 0.86, "range": "0.31 eV, 30% of their mean size (0.13 eV without RPBE)"}, "top_above_the_free_molecule_eV": {"rev-vdW-DF2": -1.55, "r²SCAN+rVV10": -2.23, "optB88-vdW": -1.52, "RPBE": 1.16, "range": "3.39 eV, 210% of their mean size (0.71 eV without RPBE)", "signs": "differ, but only by RPBE's"}, "reaction_energy_eV": {"rev-vdW-DF2": 0.95, "r²SCAN+rVV10": 1.03, "optB88-vdW": 0.96, "RPBE": 0.64, "range": "0.39 eV, 44% of their mean size (0.08 eV without RPBE)", "signs": "agree"}, "rates": {"about": "By transition-state theory, at kT/h over the highest in free energy of the top and the two sides, with no tunnelling, diffusion or count of equivalent paths. Where two fragments meet, a constant is per site, and is to be multiplied by both coverages. The adsorbate's atoms vibrate harmonically on a rigid slab, with imaginary modes and those under 50 cm⁻¹ raised to that, which understates the entropy of what is loosely bound.", "°C": [200, 300, 400], "forward": {"rev-vdW-DF2_zero_point_change_to_the_top_eV": -0.02, "rev-vdW-DF2_prefactor_over_the_top_at_300_°C_per_s": "4.1e+13", "log10_rate_constant_per_s": {"rev-vdW-DF2": [2.6, 4.6, 6.0], "r²SCAN+rVV10": [1.3, 3.5, 5.1], "optB88-vdW": [2.7, 4.7, 6.1], "RPBE": [4.6, 6.3, 7.4], "range": [3.3, 2.8, 2.3], "range_without_RPBE": [1.4, 1.2, 1.0]}}, "backward": {"rev-vdW-DF2_zero_point_change_to_the_top_eV": 0.0, "rev-vdW-DF2_prefactor_over_the_top_at_300_°C_per_s": "1.5e+12", "log10_rate_constant_per_s": {"rev-vdW-DF2": [11.1, 11.3, 11.4], "r²SCAN+rVV10": [10.6, 10.9, 11.1], "optB88-vdW": [11.4, 11.5, 11.6], "RPBE": [9.9, 10.3, 10.6], "range": [1.5, 1.2, 1.0], "range_without_RPBE": [0.8, 0.6, 0.5]}}, "from_the_gas": {"about": "Of an ideal gas that is trapped at every collision, and then either leaves or takes this step, on 15 sites a nm².", "collisions_per_site_and_s_at_10_Pa": [5000.0, 4500.0, 4200.0], "log10_chance_per_collision": {"rev-vdW-DF2": [0.0, 0.0, 0.0], "r²SCAN+rVV10": [0.0, 0.0, 0.0], "optB88-vdW": [0.0, 0.0, 0.0], "RPBE": [-19.0, -16.8, -15.3], "range": [19.0, 16.8, 15.3], "range_without_RPBE": [0.0, 0.0, 0.0]}}}, "in_rev-vdW-DF2": {"apart": {"Al(hfac)(CH3)2*": "Al to 3 Rh; C to 2 Rh; H to 1 Rh; O to 1 Rh (×2); C to 1 Rh (×3)", "Al(CH3)2*": "Al to 3 Rh; C to 1 Rh", "hfac*": "O to 1 Rh; C to 1 Rh (×3); O to 2 Rh"}, "along_the_path": {"before": {"eV_against_the_top_on_the_structures_mesh": -0.52, "parting_Al1–O10_Å": 1.83, "bonded": "Al to 3 Rh; C to 1 Rh (×4); O to 1 Rh (×2)"}, "top": {"eV_against_the_top_on_the_structures_mesh": 0.0, "parting_Al1–O10_Å": 2.74, "bonded": "Al to 3 Rh; C to 1 Rh (×4); O to 1 Rh (×2)"}, "after": {"eV_against_the_top_on_the_structures_mesh": -0.12, "parting_Al1–O10_Å": 3.56, "bonded": "Al to 3 Rh; C to 1 Rh (×4); O to 1 Rh (×2)"}}, "at_the_top": {"bonds_to_the_slab_Å": {"Al1–Rh(s)": [2.39, 2.47, 2.95], "C6–Rh(s)": [2.19], "O10–Rh(s)": [2.05], "C11–Rh(s)": [2.17], "C12–Rh(s)": [2.16], "C14–Rh(s)": [2.18], "O15–Rh(s)": [2.08]}, "own_bonds_Å": {"Al1–C2": 1.95, "Al1–C6": 2.23, "O10–C11": 1.36, "C11–C12": 1.48, "C12–C14": 1.45, "C14–O15": 1.32, "C14–C16": 1.54, "C16–F17": 1.36, "C16–F18": 1.36, "C16–F19": 1.35, "C11–C20": 1.54, "C20–F21": 1.35, "C20–F22": 1.36, "C20–F23": 1.35}, "bader_charge_e": -0.05, "bader_charges_e": {"Al1": 2.08, "C2": -0.72, "C6": -0.45, "O10": -1.01, "C11": 0.56, "C12": -0.09, "C14": 0.64, "O15": -1.01, "C16": 1.72, "F17": -0.64, "F18": -0.64, "F19": -0.61, "C20": 1.73, "F21": -0.64, "F22": -0.61, "F23": -0.64}, "work_function_eV": {"clean": 5.42, "with_it": 5.37}, "d_band_centre_of_the_bonded_atoms_when_clean_eV": -1.77, "largest_move_of_a_slab_atom_Å": 0.2, "wavenumbers_cm-1": "102i 46i 47 55 58 60 67 73 77 88 94 140 152 165 185 195 219 229 233 254 275 293 301 364 371 400 419 443 460 485 506 544 560 587 601 635 637 650 674 682 713 724 767 804 896 969 1013 1050 1066 1080 1099 1158 1166 1188 1194 1199 1272 1340 1372 1385 1392 1399 2855 2894 2940 2974 3022 3031 3057", "structure_Å": "Al1 0.00 0.00 2.04; C2 0.70 0.20 3.84; H3 1.52 0.94 3.85; H4 1.12 -0.77 4.17; H5 -0.07 0.51 4.57; C6 -2.20 -0.14 2.30; H7 -3.28 -0.38 2.19; H8 -1.84 -0.98 2.94; H9 -2.16 0.82 2.84; O10 0.35 -2.72 1.97; C11 0.47 -4.06 2.08; C12 -0.78 -4.85 2.14; H13 -0.67 -5.85 2.58; C14 -2.13 -4.32 2.18; O15 -2.51 -3.05 2.07; C16 -3.11 -5.13 3.05; F17 -4.41 -4.91 2.71; F18 -2.90 -6.47 3.00; F19 -2.97 -4.75 4.34; C20 1.49 -4.43 3.17; F21 1.70 -5.76 3.25; F22 1.03 -4.02 4.39; F23 2.68 -3.82 2.99; Rh(s) -0.23 2.16 0.04; Rh(s) 1.18 -0.17 -0.04; Rh(s) -1.64 -0.16 0.19; Rh(s) -0.18 -2.47 0.01; Rh(s) 1.10 -4.82 0.14; Rh(s) -1.62 -4.94 0.15; Rh(s) -2.93 -2.56 0.09"}}, "notes": ["Whatever has over nine atoms other than H is in a wider cell than the rest. Each energy is taken against its own cell's clean slab.", "In RPBE the reactant lies above the free molecule at this structure, so that method's rates here mean little.", "No barrier was sought between the gas and its adsorbed state."], "doubts": ["Some of these results are doubtful; see the notes after them."], "notes_on_the_results": {"doubts": ["Al(hfac)(CH3)2* is 0.35 eV higher in rev-vdW-DF2 in the lowest pose found with no bond past the usual limit."]}, "run_times": ["a search for a fragment's poses with the learned potential PET-MAD (123 atoms): 1,845 s on 16 vCPUs (Intel Xeon).", "a search for a step's saddles with the learned potential PET-MAD, 2 runs (123 atoms): 1,043 to 2,827 s each on 16 vCPUs (AMD EPYC, Intel Xeon).", "rev-vdW-DF2 search for a saddle and its ends in our DFT code, with the learned potential PET-MAD choosing the steps (123 atoms): 907 s on 16 vCPUs (AMD EPYC).", "rev-vdW-DF2 relaxation of a slab in our DFT code (100 atoms): 59 s on 16 vCPUs (AMD EPYC).", "rev-vdW-DF2 single point on a slab in our DFT code, with a search for lower electronic states, 3 runs (100 to 123 atoms): 37 to 1,405 s each on 16 vCPUs (AMD EPYC).", "r²SCAN+rVV10 single point on a slab in our DFT code, with a search for lower electronic states, 2 runs (100 to 123 atoms): 352 to 442 s each on 16 vCPUs (AMD EPYC).", "optB88-vdW single point on a slab in our DFT code, with a search for lower electronic states, 2 runs (100 to 123 atoms): 75 to 406 s each on 16 vCPUs (AMD EPYC, Intel Xeon).", "RPBE single point on a slab in our DFT code, with a search for lower electronic states, 2 runs (100 to 123 atoms): 57 to 186 s each on 16 vCPUs (AMD EPYC, Intel Xeon).", "searches for saddles and their ends with a learned potential, and not DFT (123 atoms): 15 s on one shared H100.", "rev-vdW-DF2 force constants of an adsorbate by finite differences in our DFT code, 4 runs (123 atoms): 1,265 to 2,619 s each on 16 vCPUs (AMD EPYC, Intel Xeon)."]}